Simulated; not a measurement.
{"formula": "C6H7N3OS", "space_group": "P-1", "property": "band gap", "method": {"name": "HSE06, without phonons or spin–orbit coupling, but for the values that name the coupling", "program": "dft", "known_error": ""}, "notes": ["HSE06's band edges were sought on its k-mesh, at points where the ground state's bands lie at or near their edges, and where its own levels pointed to a narrower gap. So a place that symmetry doesn't fix is usually taken from those bands, and is only rough.", "Coordinates of k are in the reciprocal axes of the conventional cell."], "structure": {"cell": {"a": 6.814, "b": 7.404, "c": 7.681, "alpha": 89.92, "beta": 65.12, "gamma": 73.35}, "sites": [["C", "2i", -0.0147, 0.1217, 0.2319], ["C", "2i", 0.0492, 0.551, 0.7508], ["C", "2i", 0.048, 0.2693, 0.1406], ["C", "2i", 0.201, 0.5187, 0.5556], ["C", "2i", 0.2535, 0.6761, 0.4598], ["C", "2i", 0.296, 0.3158, 0.4654], ["H", "2i", -0.0059, 0.5701, 0.1833], ["H", "2i", 0.0474, -0.0232, 0.1614], ["H", "2i", 0.1689, 0.2448, -0.0103], ["H", "2i", 0.2054, 0.9621, 0.5201], ["H", "2i", 0.4133, 0.9998, 0.7114], ["H", "2i", 0.4405, 0.0361, 0.1648], ["H", "2i", 0.4936, 0.3768, 0.2002], ["O", "2i", 0.2365, 0.1905, 0.5644], ["N", "2i", 0.1588, 0.8473, 0.5788], ["N", "2i", 0.4446, 0.9181, 0.8099], ["N", "2i", 0.4496, 0.2712, 0.2796], ["S", "2i", 0.4097, 0.679, 0.2212]], "relaxed_in": "r²SCAN+rVV10", "starting_structure": "a measured one from the Crystallography Open Database"}, "values": {"band_gap_eV": 3.07, "gap_type": "indirect", "valence_top_at": "zone-boundary point k = (0.5, 0, 0)", "conduction_bottom_at": "near k = (0.37, −0.05, 0.27)", "least_direct_gap_eV": 3.11, "least_direct_gap_at": "near k = (0.41, −0.02, 0.11)", "band_gap_with_spin_orbit_eV": 3.07}, "ground_state": {"method": "r²SCAN+rVV10", "program": "dft", "energy_above_hull_meV_per_atom": 210, "band_gap_eV": 2.37, "magnetic_order": "none"}, "notes_on_the_results": {"notes": ["Spin–orbit coupling doesn't change the gap in r²SCAN on this structure, and so is taken not to change HSE06's.", "The remaining notes are on the crystal's structure and ground state.", "Its volume ends 5% smaller than in the measured structure from which it began. The calculation leaves out thermal and zero-point expansion."]}, "run_times": {"this_property": ["HSE06 single point with band energies (36 atoms, 36 k-points, bands at 10 k-points): 32 s on 16 vCPUs (AMD EPYC).", "r²SCAN single point, 2 runs (36 atoms): 6 s (36 k-points) and 12 s (120 k-points) on 16 vCPUs (AMD EPYC).", "r²SCAN single point with band energies, 4 runs (36 atoms, 36 k-points): from 9 s (bands at 15 k-points) to 13 s (bands at 90 k-points) on 16 vCPUs (AMD EPYC), summing to 42 s.", "r²SCAN+SOC single point with band energies (36 atoms, 36 k-points, with a search for the band edges over many further k-points): 22 s on 16 vCPUs (AMD EPYC).", "Together these used 30 vCPU-minutes.", "Of these, the runs added for a study of the band edges with spin–orbit coupling (methods run: r²SCAN, r²SCAN+SOC) used 22 vCPU-minutes.", "A calculation may also rest on runs that weren't added for it."]}}